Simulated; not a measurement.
{"formula": "NaBr", "space_group": "Fm-3m", "property": "the optical frequencies, with the atoms that move in each", "method": {"name": "lattice dynamics at Γ, starting from the crystal as relaxed in HSE06", "program": "our DFT code", "run_in": "HSE06", "as_run": ["Our DFT code calculated the vibrations at Γ by perturbation theory in HSE06, for the relaxed crystal."], "in_general": "The harmonic frequencies at the zone centre of the primitive cell are calculated in the ground state's own method and magnetic order, for a metal or an insulator. They leave out the longitudinal shift, anharmonicity and the rest of the zone, so they can't show that a crystal is stable. Against 15 or more crystals' measurements, r²SCAN's and HSE06's highest frequency was typically 2 or 3% off, more if soft. Our DFT code gives the force constants, or VASP the forces on displaced atoms, from which our own scripts take them. The scripts impose the crystal's symmetry and the acoustic sum rule, and find the modes."}, "notes": ["Our DFT code calculated the vibrations at Γ by perturbation theory in HSE06, for the relaxed crystal."], "values": {"lowest_optical_vibration_at_Γ_in_cm⁻¹": 126, "highest_vibration_at_Γ_without_the_longitudinal_shift_in_cm⁻¹": 126}, "structure": {"cell": {"a": 5.994}, "sites": [["Na", "4a", 0, 0, 0], ["Br", "4b", 0.5, 0.5, 0.5]], "relaxed_in": "HSE06", "starting_structure": "a measured one from the Crystallography Open Database"}, "notes_on_the_results": {"notes": ["Optical vibrations at Γ in cm⁻¹: 126 (×3). Its kinetic energy is 78% Na and 22% Br. In a polar crystal these are the transverse frequencies.", "Each element's frequency in cm⁻¹, if one of its atoms moved in every primitive cell, all in step, with the other atoms held, as a root mean square over sites and directions: Na 111 and Br 60. The root mean square of all the frequencies at Γ, with the three acoustic ones as zero, is 89 cm⁻¹."]}, "run_times": {"this_calculation": ["Our DFT code, HSE06 DFPT Γ-point phonons with their ground state (2 atoms, 6×6×6 k-mesh): 33 s on 16 vCPUs (Intel Xeon)."]}}